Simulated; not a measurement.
{"title": "SiH₂Cl₂(g) → SiH₂Cl* + Cl*, at two bonded surface atoms (bare Si and bare C) on otherwise H-covered 4H-SiC(11-20)", "sort": "dissociative adsorption", "process": "epitaxy on 4H-SiC from the vapour, or its doping, pretreatment or contamination", "equation": "SiH₂Cl₂(g) → SiH₂Cl* + Cl*", "surface": "H-covered 4H-SiC(11-20): the unreconstructed a-plane. Each dangling bond bears H, except at the reacting site. The site is two bonded surface atoms (Si and C), which are bare. What it costs to uncover a site isn't counted. In the equation, * marks a group on the surface.", "molecules": ["dichlorosilane"], "series": [{"series": "dissociative adsorption, as the face changes (reaction: SiH₂Cl₂(g) → SiH₂Cl* + Cl*; crystal: 4H-SiC; cover of the other sites: H)", "what_changes": "the face", "here": "(11-20), at two bonded surface atoms (bare Si and bare C)"}, {"series": "dissociative adsorption, as the reaction changes (crystal: 4H-SiC; face: (11-20); cover of the other sites: H; at two bonded surface atoms (bare Si and bare C))", "what_changes": "the reaction", "here": "SiH₂Cl₂(g) → SiH₂Cl* + Cl*"}], "method": {"slab": "The slab has 5 atomic layers, and was built at the bulk's r²SCAN+rVV10 lattice constants. Its lowest layer is held, as is the underside's ending of H. The top's reconstruction and cover were chosen, and weren't tested against others. For this record DFT relaxed all but the 32 held atoms of the slab's 110 (Si₄₀C₄₀H₃₀), in a periodic cell of 10.65 by 10.07 Å at 90° (1.07 nm²) that is 25 Å high.", "dft": "Plane-wave PAW DFT in our DFT code, with a cutoff of 510 eV (around which the plane waves fade out), a 2×2 mesh of k-points shifted from Γ by 0.5 and 0.5 of a step, Gaussian smearing of 0.02 eV and a dipole correction. Each gas is one molecule in a box, at the same cutoff. Structures were converged on r²SCAN+rVV10's own forces, to 0.03 eV/Å unless a doubt says otherwise, by our optimiser, in which a learned potential only chooses the next point. Each energy is then a single point with a search for lower electronic states, magnetic ones included. The values in HSE06-D3(BJ), rev-vdW-DF2, RPBE and ωB97M-V are such single points on r²SCAN+rVV10's structures, and not those methods' own minima or saddles. RPBE has no dispersion term, so can put a state that dispersion binds, as it does a large adsorbed molecule, far too high.", "search": "Paths were searched with the potential PET-MAD (PET-MAD-S 1.6, learned from r²SCAN without spin), with D3(BJ) added. From 2 choices of reacting atoms it relaxed 80 poses with the bonds half made, tried to climb from 5 of them to saddles, and drove the bonds from 10 other starts, and found 9 paths, repeats included. The choices were of these sorts: SiH₂Cl goes to the Si atom and Cl to the C atom; SiH₂Cl goes to the C atom and Cl to the Si atom. One of the lowest paths was then tried in DFT. A lower path, or another reaction altogether, may exist. Any barrier between the gas and the path's start wasn't searched for in DFT.", "zero_point_terms": "They are harmonic, from the vibrations of 16 atoms at and around the reacting bonds, with all the others held. Each is for r²SCAN+rVV10's own states, and needn't suit a method whose value is between others."}, "known_errors": ["This sort of step missed our check against measurements. Against 3 measured activation energies of hydrides' and HCl's sticking on Si(001) and Ge(001), with zero-point terms added and the lowest of our mechanisms for each, r²SCAN+rVV10 was off by 0.33 eV on average (98% of their mean size), and too low in each. On the same structures the error was 0.26 eV (77%) in HSE06-D3(BJ), 0.21 eV (62%) in rev-vdW-DF2, 0.19 eV (57%) in RPBE. An apparent activation energy of sticking is only a rough measure of the saddle's energy from the gas.", "In 94 random steps of this kind, a second search with two to four times the tries found a path more than 0.1 eV lower, or one with no barrier, in 6, where barriers averaged 1.0 eV. Six slower ones hadn't ended, and neither search can find a mechanism that wasn't among its routes.", "On our structures, mostly of non-metals, VASP's single points repeated 133 of r²SCAN+rVV10's barriers to 0.008 eV on average (1% of their mean size), and 159 reaction energies to 0.012 eV (1%). A finer k-mesh moved such values by under 0.01 eV on average (under 1%), and by 0.17 eV at most.", "Energies are electronic ones, extrapolated to no smearing, with no zero-point, thermal or entropy terms and no spin–orbit coupling. They hold for this slab and coverage, and the slab's size wasn't varied for this case."], "reacting_bonds": {"site_and_mechanism": "SiH₂Cl goes to the C atom and Cl to the Si atom", "bonds_to_form": ["Si111–C8", "Cl112–Si9"], "bonds_to_break": ["Si111–Cl112"]}, "outcome": "No barrier was found along this path. DFT followed it downhill to the reacted state. It starts 0.31 eV below the reactants apart, with the gas's nearest atom 2.6 Å from one of the surface's. The gas can also stay whole, as the adsorbed complex, and the barrier from that is unknown.", "values": [{"quantity": "barrier from the path's start to its end", "definition": "No saddle was found, in r²SCAN+rVV10. The other methods didn't test that.", "eV": {"r²SCAN+rVV10": 0.0}}, {"quantity": "adsorption energy", "definition": "The energy of the adsorbed complex less that of the reactants apart. It's negative where the gas binds, before it reacts. Only places near the reacting sites were searched.", "eV": {"r²SCAN+rVV10": -0.5, "HSE06-D3(BJ)": -0.68, "rev-vdW-DF2": -0.46, "RPBE": 0.23, "ωB97M-V": -0.54}, "agreement": "The slab's 4 methods with dispersion agree on the sign, and span 0.22 eV, or 44% of r²SCAN+rVV10's value. RPBE, without dispersion, has the opposite sign to r²SCAN+rVV10.", "zero_point_term_to_add_eV": {"r²SCAN+rVV10": 0.02}}, {"quantity": "reaction energy", "definition": "The energy of the path's end less that of the reactants apart. It's negative where the step releases energy. The product is the minimum in which this path ends, and may not be the lowest.", "eV": {"r²SCAN+rVV10": -2.43, "HSE06-D3(BJ)": -2.79, "rev-vdW-DF2": -2.26, "RPBE": -1.06, "ωB97M-V": -2.65}, "agreement": "The slab's 4 methods with dispersion agree on the sign, and span 0.53 eV, or 22% of r²SCAN+rVV10's value. RPBE, without dispersion, has the same sign as r²SCAN+rVV10.", "zero_point_term_to_add_eV": {"r²SCAN+rVV10": 0.09}}, {"quantity": "reaction energy to the lowest product found", "definition": "The same equation's energy, to the lowest product of a separate search over sites and conformers, which a learned potential proposed and DFT relaxed. No path to that product was calculated. This case's series take this value. Its route or site, before it relaxed: SiH₂Cl goes to the C atom and Cl to the Si atom. In it C8 is bonded to Si9, Si6, Si111 and Si26; Si9 is bonded to C11, C23, C8 and Cl112; Si111 is bonded to H114, H115, C8 and Cl113; Cl112 is bonded to Si9.", "eV": {"r²SCAN+rVV10": -2.71, "HSE06-D3(BJ)": -3.08, "rev-vdW-DF2": -2.53, "RPBE": -1.34, "ωB97M-V": -2.93}, "agreement": "The slab's 4 methods with dispersion agree on the sign, and span 0.55 eV, or 20% of r²SCAN+rVV10's value. RPBE, without dispersion, has the same sign as r²SCAN+rVV10."}], "states": {"about": "All of these are r²SCAN+rVV10's, unless a key names another method. An atom's number is its place in the cell, and a bonded neighbour is any atom within about 1.3 times the sum of the covalent radii, which at a saddle can be a mere contact. Energies count from the surface before the step, with any arriving gas far away. Stiff vibrations are the harmonic ones above 1300 cm⁻¹, of the atoms around the reacting bonds alone. A slab's gap and edges are those of the whole thin slab at its k-points, surface states and underside included, so they aren't the material's own. Those points omit Γ, so they can overstate even the slab's gap, and serve only to compare states. Where a molecule has no bound empty level, its LUMO is a state of its box. The dipole is the whole cell's, and is positive where its positive end is on top.", "in_order": [{"state": "the surface before the step", "is": "a minimum", "stiff_vibrations_per_cm": [2137, 2199, 3047], "bonded_neighbours_Å": {"C8": "Si9 1.73, Si6 1.82, Si26 1.84", "Si9": "C8 1.73, C11 1.83, C23 1.83"}, "bader_charges_e": {"C8": -2.76, "Si9": 2.71}, "gap_eV": {"r²SCAN+rVV10": 2.04, "HSE06-D3(BJ)": 2.71}, "band_edges_from_the_vacuum_eV": {"r²SCAN+rVV10": {"highest_filled": -5.06, "lowest_empty": -3.02}, "HSE06-D3(BJ)": {"highest_filled": -5.43, "lowest_empty": -2.73}}, "dipole_e_Å": -0.06}, {"state": "the arriving gas", "is": "a molecule of SiH₂Cl₂", "lengths_Å": {"Si111–Cl112": 2.04}, "stiff_vibrations_per_cm": [2268, 2280], "bonded_neighbours_Å": {"Si111": "H114 1.47, H115 1.47, Cl112 2.04, Cl113 2.04", "Cl112": "Si111 2.04"}, "bader_charges_e": {"Si111": 2.91, "Cl112": -0.78}, "homo_lumo_gap_eV": {"r²SCAN+rVV10": 7.38, "HSE06-D3(BJ)": 8.03}}, {"state": "the adsorbed complex", "is": "a minimum off the path, the lowest that was found with the gas whole, which may lie at another site", "energy_eV": -0.5, "lengths_Å": {"Si111–Cl112": 2.03, "H114–Si9": 1.94, "Si111–Si9": 3.16}, "stiff_vibrations_per_cm": [1984, 2072, 2186, 2331, 3053], "bonded_neighbours_Å": {"Si9": "C8 1.74, C11 1.83, C23 1.84", "Si111": "H115 1.46, H114 1.52, Cl112 2.03, Cl113 2.04", "Cl112": "Si111 2.03", "H114": "Si111 1.52"}, "bader_charges_e": {"Si9": 2.76, "Si111": 2.88, "Cl112": -0.76, "H114": -0.71, "sum over the atoms from the gas": 0.0}, "gap_eV": {"r²SCAN+rVV10": 2.2, "HSE06-D3(BJ)": 2.83}, "dipole_e_Å": 0.07}, {"state": "the path's start", "is": "no minimum, but the point from which DFT's free relaxation began, as the potential's search placed it", "energy_eV": -0.31, "lengths_Å": {"Si111–C8": 4.13, "Cl112–Si9": 3.99, "Si111–Cl112": 2.05}}, {"state": "the path's end", "is": "a minimum", "energy_eV": -2.43, "lengths_Å": {"Si111–C8": 1.93, "Cl112–Si9": 2.09, "Si111–Cl112": 3.48}, "stiff_vibrations_per_cm": [2178, 2210, 2276, 2346, 3042], "bonded_neighbours_Å": {"C8": "Si9 1.88, Si6 1.91, Si111 1.93, Si26 1.94", "Si9": "C11 1.86, C23 1.87, C8 1.88, Cl112 2.09", "Si111": "H115 1.46, H114 1.48, C8 1.93, Cl113 2.08", "Cl112": "Si9 2.09"}, "bader_charges_e": {"C8": -2.84, "Si9": 2.91, "Si111": 2.84, "Cl112": -0.78, "sum over the atoms from the gas": -0.12}, "gap_eV": {"r²SCAN+rVV10": 3.93, "HSE06-D3(BJ)": 4.53}, "dipole_e_Å": -0.37}]}, "structures": {"about": "Positions in Å of the reacting groups and the atoms that hold them, with the vacuum along +z. The slab is periodic in its plane, so two bonded atoms may be printed a cell apart. The minima and saddles are r²SCAN+rVV10's.", "the path's start": "Si6 6.22 2.57 13.34; C8 6.21 4.39 13.34; Si9 4.66 5.11 13.08; C11 4.46 6.91 13.30; C23 3.53 4.39 11.83; Si26 7.11 5.04 11.87; Si111 6.82 4.86 17.39; Cl112 4.87 5.42 17.06; Cl113 7.24 5.09 19.38; H114 6.96 3.44 17.05; H115 7.71 5.75 16.62", "the path's end": "Si6 6.22 2.53 13.37; C8 6.22 4.44 13.48; Si9 4.46 5.07 13.35; C11 4.45 6.93 13.31; C23 3.58 4.41 11.84; Si26 7.11 5.05 11.87; Si111 6.95 4.83 15.22; Cl112 3.49 4.46 15.10; Cl113 5.81 5.77 16.68; H114 7.30 3.53 15.83; H115 8.09 5.74 15.24"}, "run_times": ["relaxations with the learned potential PET-MAD and D3(BJ) (110 atoms): 23 s on 8 vCPUs (AMD EPYC).", "search for the step's paths with the learned potential PET-MAD and D3(BJ) (115 atoms): 3,336 s on 16 vCPUs (AMD EPYC).", "r²SCAN+rVV10 relaxation in our DFT code, with the learned potential PET-MAD choosing the steps, 6 runs (110 to 115 atoms): 44 to 153 s each on 16 vCPUs (AMD EPYC, Intel Xeon).", "r²SCAN+rVV10 single point in our DFT code, with a search for lower electronic states, 8 runs (110 to 115 atoms): 57 to 145 s each on 16 vCPUs (AMD EPYC, Intel Xeon).", "r²SCAN+rVV10 relaxation of a molecule in our DFT code, with the learned potential PET-MAD choosing the steps (5 atoms): 17 s on 8 vCPUs (AMD EPYC).", "r²SCAN+rVV10 single point of a molecule in our DFT code, with a search for lower electronic states (5 atoms): 21 s on 8 vCPUs (AMD EPYC).", "r²SCAN+rVV10 search for saddles and their ends in our DFT code, with the learned potential PET-MAD choosing the steps (115 atoms): 314 s on 16 vCPUs (Intel Xeon).", "search for the lowest product with the learned potential PET-MAD and D3(BJ) (115 atoms): 229 s on 16 vCPUs (AMD EPYC).", "rev-vdW-DF2 single point in our DFT code, with a search for lower electronic states, 2 runs (110 to 115 atoms): 36 to 45 s each on 16 vCPUs (AMD EPYC).", "RPBE single point in our DFT code, with a search for lower electronic states, 2 runs (110 to 115 atoms): 30 to 43 s each on 16 vCPUs (AMD EPYC).", "HSE06-D3(BJ) single point in our DFT code, with a search for lower electronic states (115 atoms): 20 s on one H100.", "ωB97M-V single point in our DFT code, with a search for lower electronic states (115 atoms): 41 s on one H100.", "rev-vdW-DF2 single point of a molecule in our DFT code, with a search for lower electronic states (5 atoms): 11 s on 8 vCPUs (AMD EPYC).", "RPBE single point of a molecule in our DFT code, with a search for lower electronic states (5 atoms): 7 s on 8 vCPUs (AMD EPYC).", "HSE06-D3(BJ) single point of a molecule in our DFT code, with a search for lower electronic states (5 atoms): 16 s on 8 vCPUs (AMD EPYC).", "ωB97M-V single point of a molecule in our DFT code, with a search for lower electronic states (5 atoms): 42 s on 8 vCPUs (AMD EPYC).", "HSE06-D3(BJ) single point in our DFT code, with a search for lower electronic states (110 atoms): 262 s on 16 vCPUs (AMD EPYC).", "ωB97M-V single point in our DFT code, with a search for lower electronic states (110 atoms): 1,570 s on 16 vCPUs (AMD EPYC).", "rev-vdW-DF2 single points on 2 structures in our DFT code, with a search for lower electronic states (115 atoms): 134 s on 16 vCPUs (AMD EPYC).", "RPBE single points on 2 structures in our DFT code, with a search for lower electronic states (115 atoms): 141 s on 16 vCPUs (AMD EPYC 9755).", "HSE06-D3(BJ) single points on 2 structures in our DFT code, with a search for lower electronic states (115 atoms): 511 s on 16 vCPUs (AMD EPYC).", "ωB97M-V single points on 2 structures in our DFT code, with a search for lower electronic states (115 atoms): 5,438 s on 16 vCPUs (Intel Xeon).", "r²SCAN+rVV10 force constants by finite differences in our DFT code, 3 runs (110 to 115 atoms): 708 to 1,757 s each on 16 vCPUs (AMD EPYC, Intel Xeon).", "r²SCAN+rVV10 force constants by finite differences in our DFT code (5 atoms): 58 s on 8 vCPUs (AMD EPYC)."]}